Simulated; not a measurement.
{"formula": "Zr2NiAs2", "space_group": "P6_3/mmc", "property": "Raman spectrum", "method": {"name": "harmonic modes at Γ, from force constants by perturbation theory in r²SCAN", "program": "The DFT code, with our own scripts for the modes and their symmetries", "known_error": "In our tests on 8 metals, half of 23 measured Raman lines were met within 2.1%, but three were 13 to 15% off."}, "notes": ["Only a few kinds of bond are examined in naming a mode's motion, so it may also stretch others.", "The lines' areas aren't calculated.", "The k-points can move a metal's low modes far: in our tests a denser mesh raised one by half in one metal, and made a large imaginary one real in another."], "caution": "Some of these results are doubtful; see the notes after them.", "structure": {"cell": {"a": 3.906, "c": 13.258}, "sites": [["Zr", "4f", "1/3", "2/3", 0.6122], ["Ni", "2b", 0, 0, 0.25], ["As", "2a", 0, 0, 0], ["As", "2c", "1/3", "2/3", 0.25]], "relaxed_in": "r²SCAN", "starting_structure": "a calculated one from the Materials Project"}, "values": {"lines_allowed_by_symmetry": 5, "strongest_line_cm-1": null, "strongest_line_percent_of_area": null, "strongest_line_efficiency_1e-9_per_cm_per_sr": null, "total_efficiency_1e-9_per_cm_per_sr": null, "lines": [{"frequency_cm-1": 83, "symmetry": "E2g", "kinetic_energy_and_motion": "As 36%, Zr 32%, Ni 31%"}, {"frequency_cm-1": 152, "symmetry": "E1g", "kinetic_energy_and_motion": "Zr 100%"}, {"frequency_cm-1": 173, "symmetry": "E2g", "kinetic_energy_and_motion": "Zr 68%, As 16%, Ni 16%"}, {"frequency_cm-1": 187, "symmetry": "A1g", "kinetic_energy_and_motion": "Zr 100%"}, {"frequency_cm-1": 324, "symmetry": "E2g", "kinetic_energy_and_motion": "Ni 53%, As 47%; stretches Ni–As"}], "optical_modes_by_where_symmetry_allows_them": {"Raman": "A1g + E1g + 3E2g", "infrared": "3A2u + 3E1u", "neither Raman nor infrared": "3B1g + 2B2u + 2E2u"}}, "ground_state": {"method": "r²SCAN", "program": "dft", "energy_above_hull_meV_per_atom": 0, "magnetic_order": "none"}, "notes_on_the_results": {"notes": ["In r²SCAN the crystal has no gap, so any laser would be in resonance.", "A separate calculation of its harmonic spectrum, by frozen waves, found no imaginary mode at its own wavevectors."]}, "run_times": {"this_property": ["r²SCAN DFPT Γ-point phonons with their ground state (10 atoms, 676 k-points): 8.3 min on 16 vCPUs (AMD EPYC)."]}}